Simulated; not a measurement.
{"formula": "FrFeTe2", "space_group": "Immm", "property": "electric field gradients and quadrupole couplings", "method": {"name": "r²SCAN+rVV10", "program": "dft", "known_error": "In our tests on 74 crystals, none a known magnet or with a U, 83 quadrupole couplings lay typically 10% from the measured ones, but small ones can be far off, and in four salts with nearly degenerate d orbitals Fe's Mössbauer splittings were mostly 1.6 to 3 times too large."}, "notes": ["The gradients are for atoms at rest. Vzz is the tensor's principal value of largest size. A site's number counts its element's sites in the structure's order.", "Spin–orbit coupling is left out, which can move the gradients at and beside Te. In our tests it moved some heavy elements' by next to nothing, and Bi's in Bi₂Se₃ by over half.", "We haven't compared a gradient at Fr with measurement, so the known error doesn't cover it.", "The gradients are those of the magnetic state, whose order, uneven filling of the orbitals or slight distortion can give a site a gradient or an asymmetry that the structure's symmetry forbids. Where it makes a site's atoms differ, the largest is given.", "The remaining notes are on the crystal's structure and ground state.", "Nearly all the compounds of Fr from which the hull is built are copies of like elements' compounds, so a missing competing phase is likelier than usual.", "r²SCAN's large moments can open a gap in a chalcogenide or pnictide of Fe, Co or Ni that is really a metal, as FeSe is, though a real gap may also be over twice as wide.", "r²SCAN+rVV10 can choose the wrong magnetic order, or give one to a crystal that really has none."], "structure": {"cell": {"a": 6.121, "b": 7.926, "c": 12.669}, "sites": [["Fr", "4i", 0, 0, 0.3331], ["Fe", "4e", 0.2486, 0, 0], ["Te", "4g", 0, 0.2587, 0], ["Te", "4j", 0.5, 0, 0.1615]], "relaxed_in": "r²SCAN+rVV10", "starting_structure": "a guess, made by putting other elements into another crystal's structure, with its cell estimated from like compounds, by learned potentials and a fit to DFT's volumes"}, "values": {"sites": {"Fr": {"Vzz_1e21_V_per_m2": 13.9, "asymmetry": 0.16}, "Fe": {"Vzz_1e21_V_per_m2": -0.88, "asymmetry": 0.1, "Vzz_axis": "along a"}, "Te1": {"Vzz_1e21_V_per_m2": -15.1, "asymmetry": 0.53}, "Te2": {"Vzz_1e21_V_per_m2": -16.9, "asymmetry": 0.18}}}, "ground_state": {"method": "r²SCAN+rVV10", "program": "dft", "energy_above_hull_meV_per_atom": 0, "magnetic_order": "antiferromagnetic"}, "notes_on_the_results": {"notes": ["By Löwdin's projections, Fe's d orbitals hold 6.46 electrons, and dxy + dx²−y² − (dxz + dyz)/2 − dz² is −0.01, with z along the axis of Vzz. These counts move charge from anions to cations, so they compare only between sites with like neighbours, and to about 0.03 electron. A positive imbalance makes Vzz more positive, but uneven p orbitals, which aren't counted, often outweigh it."]}, "run_times": {"this_property": ["r²SCAN+rVV10 single point with electric field gradients (8 atoms, 135 k-points, spin-polarised): 65 s on 16 vCPUs (AMD EPYC).", "r²SCAN+rVV10 single point (8 atoms, 135 k-points, spin-polarised): 37 s on 16 vCPUs (Intel Xeon).", "Together these used 27 vCPU-minutes."]}}